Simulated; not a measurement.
{"material": "amorphous Lu₂O₃ on InP", "family": "amorphous insulators on silicon, germanium and other cubic channels", "design": {"channel": "InP", "host": "Lu", "guest": null, "share": 0.5, "nitrogen": 0}, "what": "one periodic stack of amorphous Lu₂O₃ and InP(001), with two interfaces", "formula": "In48Lu56O96P40", "method": "A stack is periodic, with two abrupt interfaces on InP(001), and has no native oxide, interlayer, hydrogen or fixed charge. Both of the channel's faces end in In. The insulator has just enough extra anions to take the electrons of the faces' cut bonds. The insulator was melted and quenched between the faces by the learned potential PET-MAD, with every mass set to 25 u, under restraints that keep the channel whole, its back bonds free of anions, the anions apart and the film unpolarised. Then r²SCAN relaxed it for up to about eight steps at one k-point, with the channel's inner planes held, and lined up the two sides by the potentials at their atoms. The insulator's edges are medians over 6 cells of the glass alone, which PET-MAD quenched and r²SCAN relaxed. They are from PBE0 with 1/ε∞ of exact exchange, in one snapshot of PET-MAD's zero-point and 300 K vibrations. The channel's edges are HSE06's at r²SCAN's lattice, with the valence edge raised as spin–orbit coupling raises r²SCAN's. The code is our DFT code, but for the channel's lattice and spin–orbit shift and the glass's ε∞, which are VASP's.", "check_against_measurements": {"summary": "This method failed its check, against internal photoemission from one group on 12 channels and photoemission from seven groups on silicon. Between channels, a change in the insulator's conduction edge over the channel's valence edge was 0.68 eV off (root mean square), where 0.5 was allowed and predicting no change gives 0.70. A change of insulator was 0.69 eV off for electrons, against 0.64, and 0.87 for holes, against 0.92. Without silica, both were about twice as far off as predicting no change. Against internal photoemission, the conduction edges of insulators other than silica lay 0.5 eV too low on silicon, on average, and 0.5 eV too high on germanium. Barriers for holes were 0.7 eV too high on average, and Al₂O₃'s and HfO₂'s on silicon 0.9 to 2.3 eV too high. Nine of the alloy channels weren't compared, SiGe among them. The channel's gap, which the barrier for electrons subtracts, is unchecked, as are the density, the permittivity and the bonds.", "properties": {}}, "caveats": ["The potential feels no long-range field, and it sets where the ions near the interface end up, and so the interface's dipole. Melting eight pairs again in r²SCAN moved their mean barriers by up to 0.7 eV, and the standard errors leave that out.", "A stack has a gap if r²SCAN gives it over 0.3 eV at its one k-point. The others are averaged in, and the mean is unsound if they are the majority.", "By our own rule, a cell is partly crystallised if its cations' strongest Bragg peak is over half a perfect crystal's. Glassy ones have 0.15 to 0.4 of it, and some lie between.", "The hybrid's gaps of these glasses can miss those of real films by about 2 eV either way. Silica's is 9.9 eV against a measured 8.9 (Afanas'ev and Stesmans, 2000)."], "this_stack": {"electron_barrier_ev": 2.212, "hole_barrier_ev": 1.954, "r2scan_gap_at_one_k_point_ev": 1.756}, "mean_of_all_stacks": {"electron_barrier_ev": 2.25, "hole_barrier_ev": 1.915, "percent_with_a_gap": 100.0}, "partly_crystallised": false, "strongest_bragg_peak_of_the_cations": 0.468, "mean_atom_of_the_channel_faces": {"bonds_to_insulator_anions": 2.25, "bonds_to_insulator_cations": 0.125, "bonds_along_the_face": 0.0, "share_with_under_four_bonds": 0.0}, "largest_force_left_ev_angstrom": 0.059, "quench_ps": 14.4, "structure_from_learned_potential": {"lattice_angstrom": [[11.81, 0.0, 0.0], [0.0, 11.81, 0.0], [0.0, 0.0, 31.891]], "sites_fractional": [["In", 0.0174, 0.0215, 0.4614], ["In", 0.2292, 0.2583, 0.4631], ["In", 0.0264, 0.5406, 0.4545], ["In", 0.2689, 0.7766, 0.4707], ["In", 0.5013, 0.0004, 0.452], ["In", 0.7168, 0.2347, 0.4706], ["In", 0.5213, 0.504, 0.4674], ["In", 0.7398, 0.7477, 0.464], ["P", 0.1241, 0.3837, 0.4132], ["P", 0.3681, 0.1372, 0.4172], ["P", 0.1306, 0.8786, 0.4184], ["P", 0.3785, 0.6254, 0.4224], ["P", 0.6268, 0.372, 0.4178], ["P", 0.8691, 0.1331, 0.4226], ["P", 0.6341, 0.8746, 0.4117], ["P", 0.8706, 0.6321, 0.414], ["In", 0.9966, 0.2512, 0.3708], ["In", 0.2517, 0.0035, 0.3703], ["In", 0.0039, 0.7555, 0.3701], ["In", 0.2595, 0.5076, 0.3706], ["In", 0.4998, 0.2529, 0.3702], ["In", 0.7573, 0.0059, 0.3699], ["In", 0.4981, 0.746, 0.3713], ["In", 0.7504, 0.4981, 0.37], ["P", 0.125, 0.125, 0.324], ["P", 0.375, 0.375, 0.324], ["P", 0.125, 0.625, 0.324], ["P", 0.375, 0.875, 0.324], ["P", 0.625, 0.125, 0.324], ["P", 0.875, 0.375, 0.324], ["P", 0.625, 0.625, 0.324], ["P", 0.875, 0.875, 0.324], ["In", 0.0, 0.0, 0.2777], ["In", 0.25, 0.25, 0.2777], ["In", 0.0, 0.5, 0.2777], ["In", 0.25, 0.75, 0.2777], ["In", 0.5, 0.0, 0.2777], ["In", 0.75, 0.25, 0.2777], ["In", 0.5, 0.5, 0.2777], ["In", 0.75, 0.75, 0.2777], ["P", 0.125, 0.375, 0.2314], ["P", 0.375, 0.125, 0.2314], ["P", 0.125, 0.875, 0.2314], ["P", 0.375, 0.625, 0.2314], ["P", 0.625, 0.375, 0.2314], ["P", 0.875, 0.125, 0.2314], ["P", 0.625, 0.875, 0.2314], ["P", 0.875, 0.625, 0.2314], ["In", 0.0, 0.25, 0.1852], ["In", 0.25, 0.0, 0.1852], ["In", 0.0, 0.75, 0.1852], ["In", 0.25, 0.5, 0.1852], ["In", 0.5, 0.25, 0.1852], ["In", 0.75, 0.0, 0.1852], ["In", 0.5, 0.75, 0.1852], ["In", 0.75, 0.5, 0.1852], ["P", 0.125, 0.125, 0.1389], ["P", 0.375, 0.375, 0.1389], ["P", 0.125, 0.625, 0.1389], ["P", 0.375, 0.875, 0.1389], ["P", 0.625, 0.125, 0.1389], ["P", 0.875, 0.375, 0.1389], ["P", 0.625, 0.625, 0.1389], ["P", 0.875, 0.875, 0.1389], ["In", 0.0021, 0.0007, 0.0915], ["In", 0.2486, 0.2475, 0.0924], ["In", 0.0001, 0.5063, 0.0899], ["In", 0.2518, 0.7432, 0.0902], ["In", 0.4956, 0.0007, 0.094], ["In", 0.754, 0.2475, 0.0954], ["In", 0.4975, 0.5036, 0.0925], ["In", 0.7473, 0.7528, 0.0922], ["P", 0.1262, 0.3727, 0.0448], ["P", 0.3678, 0.1157, 0.0461], ["P", 0.1216, 0.8686, 0.0435], ["P", 0.3782, 0.6182, 0.0394], ["P", 0.6271, 0.3705, 0.0512], ["P", 0.8764, 0.1325, 0.0452], ["P", 0.6084, 0.8678, 0.0485], ["P", 0.874, 0.6391, 0.0415], ["In", 0.9755, 0.2811, 0.9981], ["In", 0.2625, 0.9747, 0.9972], ["In", 0.9661, 0.7952, 0.9929], ["In", 0.2791, 0.4579, 0.9972], ["In", 0.5123, 0.2348, 0.0077], ["In", 0.7236, 0.0125, 0.0111], ["In", 0.4926, 0.755, 0.9911], ["In", 0.7511, 0.4917, 0.0059], ["Lu", 0.0903, 0.3607, 0.9043], ["O", 0.8887, 0.4174, 0.9724], ["O", 0.9217, 0.6391, 0.6658], ["Lu", 0.5443, 0.3049, 0.658], ["Lu", 0.1009, 0.0041, 0.6605], ["O", 0.5041, 0.4183, 0.5238], ["Lu", 0.4124, 0.8372, 0.9003], ["Lu", 0.4466, 0.6211, 0.6895], ["O", 0.9125, 0.2922, 0.7369], ["Lu", 0.2127, 0.7725, 0.6931], ["O", 0.6688, 0.8556, 0.5186], ["Lu", 0.7406, 0.559, 0.6411], ["O", 0.4487, 0.2675, 0.8144], ["O", 0.465, 0.0667, 0.7563], ["Lu", 0.4265, 0.3626, 0.7511], ["Lu", 0.7751, 0.7525, 0.5621], ["O", 0.0036, 0.9589, 0.5236], ["O", 0.0734, 0.0949, 0.596], ["Lu", 0.1847, 0.029, 0.5447], ["O", 0.7166, 0.2865, 0.8001], ["O", 0.4075, 0.3671, 0.6043], ["O", 0.0308, 0.0212, 0.8696], ["O", 0.5913, 0.9061, 0.8978], ["Lu", 0.574, 0.594, 0.908], ["O", 0.6064, 0.6544, 0.6693], ["Lu", 0.7651, 0.8597, 0.744], ["O", 0.9052, 0.1456, 0.8029], ["O", 0.4069, 0.6675, 0.9269], ["Lu", 0.0725, 0.2802, 0.6064], ["Lu", 0.4157, 0.2893, 0.9089], ["Lu", 0.5986, 0.8575, 0.8309], ["O", 0.1266, 0.9022, 0.8081], ["O", 0.6152, 0.6771, 0.5826], ["O", 0.9907, 0.8382, 0.9293], ["Lu", 0.5963, 0.3692, 0.841], ["Lu", 0.7059, 0.4117, 0.7502], ["O", 0.4202, 0.441, 0.691], ["O", 0.3702, 0.6383, 0.541], ["Lu", 0.0191, 0.8075, 0.7683], ["O", 0.7821, 0.8307, 0.8426], ["O", 0.5519, 0.1619, 0.5835], ["O", 0.4159, 0.0975, 0.8954], ["Lu", 0.9152, 0.0068, 0.5807], ["O", 0.2681, 0.0407, 0.6597], ["Lu", 0.7283, 0.263, 0.5872], ["Lu", 0.9171, 0.557, 0.7281], ["O", 0.6136, 0.6414, 0.4904], ["Lu", 0.0787, 0.835, 0.8709], ["O", 0.0438, 0.8576, 0.7026], ["O", 0.162, 0.8463, 0.632], ["O", 0.1346, 0.6612, 0.573], ["Lu", 0.6268, 0.1478, 0.765], ["O", 0.7347, 0.0506, 0.7269], ["O", 0.0872, 0.2726, 0.8023], ["Lu", 0.6325, 0.0183, 0.5491], ["O", 0.2541, 0.1094, 0.8243], ["O", 0.4422, 0.459, 0.8785], ["O", 0.5579, 0.4779, 0.7803], ["O", 0.7989, 0.0318, 0.9024], ["Lu", 0.8264, 0.0143, 0.8367], ["Lu", 0.2847, 0.8257, 0.7949], ["O", 0.3238, 0.1191, 0.5674], ["Lu", 0.9041, 0.1146, 0.7343], ["Lu", 0.4147, 0.0606, 0.6234], ["Lu", 0.2546, 0.3104, 0.8208], ["O", 0.8638, 0.7122, 0.759], ["O", 0.1959, 0.4786, 0.9404], ["O", 0.5972, 0.1114, 0.4912], ["Lu", 0.1584, 0.569, 0.7989], ["O", 0.1492, 0.4409, 0.5933], ["Lu", 0.4463, 0.6057, 0.804], ["O", 0.3184, 0.4749, 0.7873], ["O", 0.9073, 0.3336, 0.5936], ["O", 0.0891, 0.1066, 0.7282], ["O", 0.4521, 0.8675, 0.5836], ["Lu", 0.8374, 0.6464, 0.8308], ["Lu", 0.5017, 0.5218, 0.5797], ["Lu", 0.6189, 0.0849, 0.9082], ["O", 0.8392, 0.4963, 0.7868], ["O", 0.8365, 0.9148, 0.9753], ["O", 0.2157, 0.8517, 0.5341], ["O", 0.0302, 0.4654, 0.5137], ["O", 0.6954, 0.5068, 0.8625], ["O", 0.0172, 0.6937, 0.8283], ["Lu", 0.4179, 0.27, 0.5496], ["O", 0.4187, 0.8699, 0.4844], ["Lu", 0.5079, 0.7613, 0.5269], ["Lu", 0.4316, 0.0836, 0.8251], ["O", 0.5881, 0.2584, 0.893], ["Lu", 0.2298, 0.0696, 0.894], ["Lu", 0.2796, 0.4448, 0.6452], ["O", 0.8758, 0.7261, 0.5077], ["Lu", 0.909, 0.3292, 0.8085], ["O", 0.1821, 0.6023, 0.6651], ["O", 0.1397, 0.3173, 0.6647], ["O", 0.6981, 0.2029, 0.6491], ["Lu", 0.3102, 0.1088, 0.719], ["Lu", 0.2052, 0.5187, 0.5336], ["Lu", 0.2944, 0.5587, 0.8917], ["O", 0.1527, 0.0379, 0.9529], ["O", 0.8556, 0.586, 0.5859], ["O", 0.2747, 0.3493, 0.5155], ["O", 0.4235, 0.1848, 0.673], ["O", 0.8324, 0.6568, 0.9], ["O", 0.2421, 0.8842, 0.887], ["O", 0.7834, 0.1063, 0.5591], ["O", 0.1706, 0.7134, 0.7565], ["O", 0.9344, 0.3945, 0.8713], ["O", 0.3828, 0.595, 0.6242], ["Lu", 0.9687, 0.0367, 0.9338], ["Lu", 0.7621, 0.8224, 0.9178], ["O", 0.5403, 0.6974, 0.8515], ["O", 0.7535, 0.8431, 0.6797], ["Lu", 0.0426, 0.7741, 0.5319], ["O", 0.9085, 0.0139, 0.6523], ["O", 0.9054, 0.9508, 0.7737], ["O", 0.642, 0.4253, 0.6125], ["O", 0.1397, 0.6526, 0.4868], ["O", 0.0084, 0.2183, 0.9388], ["O", 0.3937, 0.7867, 0.669], ["O", 0.6039, 0.8456, 0.7647], ["Lu", 0.098, 0.3117, 0.731], ["O", 0.7088, 0.9122, 0.6006], ["O", 0.6302, 0.7301, 0.9506], ["O", 0.5412, 0.966, 0.6658], ["O", 0.7786, 0.4784, 0.6969], ["O", 0.1738, 0.4586, 0.8538], ["Lu", 0.0844, 0.0817, 0.8029], ["O", 0.4001, 0.3375, 0.9723], ["O", 0.4142, 0.7107, 0.7514], ["O", 0.9314, 0.8226, 0.5892], ["O", 0.2729, 0.2668, 0.7493], ["O", 0.7572, 0.3347, 0.5214], ["O", 0.24, 0.2599, 0.8891], ["O", 0.2889, 0.6719, 0.8367], ["O", 0.0689, 0.4823, 0.75], ["O", 0.6168, 0.1181, 0.9748], ["Lu", 0.8181, 0.4801, 0.9119], ["Lu", 0.2918, 0.7535, 0.5939], ["Lu", 0.8776, 0.4492, 0.544], ["Lu", 0.9164, 0.8178, 0.657], ["Lu", 0.7144, 0.0269, 0.6586], ["O", 0.6669, 0.4892, 0.95], ["O", 0.2929, 0.9193, 0.7361], ["O", 0.5864, 0.291, 0.7258], ["O", 0.3904, 0.8857, 0.9662], ["Lu", 0.0479, 0.5824, 0.6212], ["O", 0.1455, 0.121, 0.4892], ["Lu", 0.5706, 0.807, 0.6316], ["O", 0.4217, 0.9026, 0.8301], ["O", 0.6402, 0.0511, 0.8267], ["Lu", 0.4682, 0.8886, 0.7233]]}, "structure_after_r2scan": {"lattice_angstrom": [[11.81, 0.0, 0.0], [0.0, 11.81, 0.0], [0.0, 0.0, 31.891]], "sites_fractional": [["In", 0.0153, 0.0195, 0.4604], ["In", 0.2288, 0.2535, 0.4618], ["In", 0.0245, 0.536, 0.4541], ["In", 0.273, 0.7639, 0.4779], ["In", 0.4996, 0.0055, 0.4541], ["In", 0.7122, 0.2562, 0.4764], ["In", 0.5099, 0.5045, 0.4654], ["In", 0.7351, 0.7365, 0.468], ["P", 0.1228, 0.3816, 0.4125], ["P", 0.3677, 0.1361, 0.416], ["P", 0.1346, 0.8746, 0.4206], ["P", 0.3736, 0.6271, 0.4211], ["P", 0.6266, 0.3759, 0.4175], ["P", 0.8626, 0.137, 0.4252], ["P", 0.6337, 0.8757, 0.4151], ["P", 0.8697, 0.635, 0.4152], ["In", 0.9927, 0.2479, 0.3718], ["In", 0.2489, 0.9995, 0.371], ["In", 0.0062, 0.7579, 0.3712], ["In", 0.2577, 0.5064, 0.3703], ["In", 0.5016, 0.253, 0.3705], ["In", 0.7559, 0.0056, 0.3716], ["In", 0.4994, 0.7485, 0.3723], ["In", 0.7517, 0.4999, 0.3703], ["P", 0.125, 0.125, 0.324], ["P", 0.375, 0.375, 0.324], ["P", 0.125, 0.625, 0.324], ["P", 0.375, 0.875, 0.324], ["P", 0.625, 0.125, 0.324], ["P", 0.875, 0.375, 0.324], ["P", 0.625, 0.625, 0.324], ["P", 0.875, 0.875, 0.324], ["In", 0.0, 0.0, 0.2777], ["In", 0.25, 0.25, 0.2777], ["In", 0.0, 0.5, 0.2777], ["In", 0.25, 0.75, 0.2777], ["In", 0.5, 0.0, 0.2777], ["In", 0.75, 0.25, 0.2777], ["In", 0.5, 0.5, 0.2777], ["In", 0.75, 0.75, 0.2777], ["P", 0.125, 0.375, 0.2314], ["P", 0.375, 0.125, 0.2314], ["P", 0.125, 0.875, 0.2314], ["P", 0.375, 0.625, 0.2314], ["P", 0.625, 0.375, 0.2314], ["P", 0.875, 0.125, 0.2314], ["P", 0.625, 0.875, 0.2314], ["P", 0.875, 0.625, 0.2314], ["In", 0.0, 0.25, 0.1852], ["In", 0.25, 0.0, 0.1852], ["In", 0.0, 0.75, 0.1852], ["In", 0.25, 0.5, 0.1852], ["In", 0.5, 0.25, 0.1852], ["In", 0.75, 0.0, 0.1852], ["In", 0.5, 0.75, 0.1852], ["In", 0.75, 0.5, 0.1852], ["P", 0.125, 0.125, 0.1389], ["P", 0.375, 0.375, 0.1389], ["P", 0.125, 0.625, 0.1389], ["P", 0.375, 0.875, 0.1389], ["P", 0.625, 0.125, 0.1389], ["P", 0.875, 0.375, 0.1389], ["P", 0.625, 0.625, 0.1389], ["P", 0.875, 0.875, 0.1389], ["In", 0.0038, 0.9985, 0.0917], ["In", 0.2509, 0.2454, 0.0921], ["In", 0.001, 0.5044, 0.0895], ["In", 0.2544, 0.7402, 0.0897], ["In", 0.4982, 0.9975, 0.0934], ["In", 0.7538, 0.2484, 0.0952], ["In", 0.4994, 0.5009, 0.0922], ["In", 0.7486, 0.7512, 0.0918], ["P", 0.1284, 0.3702, 0.0445], ["P", 0.3698, 0.1125, 0.0454], ["P", 0.1222, 0.8652, 0.044], ["P", 0.3821, 0.6151, 0.0383], ["P", 0.6294, 0.3708, 0.05], ["P", 0.8772, 0.1311, 0.0465], ["P", 0.6094, 0.8637, 0.0476], ["P", 0.8735, 0.635, 0.0412], ["In", 0.9772, 0.2757, 0.9987], ["In", 0.2656, 0.9674, 0.9977], ["In", 0.9666, 0.7912, 0.9941], ["In", 0.2865, 0.4498, 0.9979], ["In", 0.52, 0.228, 0.0079], ["In", 0.7283, 0.0083, 0.0117], ["In", 0.5037, 0.7433, 0.988], ["In", 0.7475, 0.4951, 0.002], ["Lu", 0.1088, 0.345, 0.904], ["O", 0.8904, 0.4117, 0.974], ["O", 0.9918, 0.6241, 0.6776], ["Lu", 0.5491, 0.279, 0.6515], ["Lu", 0.0919, 0.9902, 0.6626], ["O", 0.5163, 0.4067, 0.5194], ["Lu", 0.4121, 0.8436, 0.9007], ["Lu", 0.4192, 0.6031, 0.6867], ["O", 0.9084, 0.2753, 0.7353], ["Lu", 0.2004, 0.754, 0.6952], ["O", 0.6743, 0.8528, 0.5184], ["Lu", 0.7309, 0.5727, 0.6469], ["O", 0.4518, 0.2412, 0.8086], ["O", 0.463, 0.04, 0.7546], ["Lu", 0.4346, 0.3393, 0.7454], ["Lu", 0.7703, 0.7566, 0.5672], ["O", 0.001, 0.9478, 0.5206], ["O", 0.0739, 0.0871, 0.5943], ["Lu", 0.1833, 0.02, 0.543], ["O", 0.721, 0.2534, 0.7964], ["O", 0.4348, 0.3459, 0.5991], ["O", 0.0353, 0.0085, 0.8702], ["O", 0.5995, 0.876, 0.8975], ["Lu", 0.6013, 0.5819, 0.9036], ["O", 0.5809, 0.6466, 0.6716], ["Lu", 0.7669, 0.8341, 0.7314], ["O", 0.9144, 0.1267, 0.8018], ["O", 0.4337, 0.6651, 0.9197], ["Lu", 0.0837, 0.2722, 0.6018], ["Lu", 0.4177, 0.2881, 0.9095], ["Lu", 0.6111, 0.8348, 0.8278], ["O", 0.1183, 0.885, 0.8077], ["O", 0.616, 0.6701, 0.5829], ["O", 0.9771, 0.8145, 0.9283], ["Lu", 0.6014, 0.3383, 0.836], ["Lu", 0.7199, 0.3763, 0.7446], ["O", 0.4354, 0.4191, 0.685], ["O", 0.3537, 0.6492, 0.5304], ["Lu", 0.0079, 0.7888, 0.7702], ["O", 0.795, 0.8198, 0.8466], ["O", 0.5478, 0.1355, 0.588], ["O", 0.4147, 0.0431, 0.8944], ["Lu", 0.9175, 0.0043, 0.5791], ["O", 0.261, 0.0233, 0.6571], ["Lu", 0.7711, 0.2845, 0.5901], ["Lu", 0.923, 0.5432, 0.7325], ["O", 0.6001, 0.6397, 0.4906], ["Lu", 0.0676, 0.8151, 0.87], ["O", 0.0339, 0.8496, 0.7053], ["O", 0.1396, 0.8222, 0.6346], ["O", 0.1248, 0.6347, 0.5772], ["Lu", 0.6263, 0.1171, 0.7607], ["O", 0.7366, 0.0279, 0.72], ["O", 0.0954, 0.2533, 0.8002], ["Lu", 0.6452, 0.0276, 0.5481], ["O", 0.259, 0.0868, 0.8228], ["O", 0.4544, 0.4456, 0.877], ["O", 0.5674, 0.4454, 0.7768], ["O", 0.7991, 0.0248, 0.9018], ["Lu", 0.8252, 0.0002, 0.8355], ["Lu", 0.2804, 0.8082, 0.7968], ["O", 0.3212, 0.1127, 0.5652], ["Lu", 0.9026, 0.0941, 0.7338], ["Lu", 0.4097, 0.0385, 0.6201], ["Lu", 0.2642, 0.2919, 0.8171], ["O", 0.8511, 0.693, 0.7612], ["O", 0.2151, 0.4659, 0.9389], ["O", 0.5797, 0.1343, 0.4958], ["Lu", 0.1619, 0.5511, 0.8002], ["O", 0.1808, 0.4145, 0.5869], ["Lu", 0.4596, 0.5817, 0.7986], ["O", 0.3277, 0.4536, 0.7829], ["O", 0.9344, 0.3664, 0.5957], ["O", 0.0873, 0.0936, 0.7251], ["O", 0.439, 0.8545, 0.5853], ["Lu", 0.8058, 0.6201, 0.8287], ["Lu", 0.5242, 0.5027, 0.5763], ["Lu", 0.6172, 0.0604, 0.908], ["O", 0.8356, 0.4708, 0.7871], ["O", 0.8451, 0.9169, 0.9761], ["O", 0.2079, 0.8397, 0.5394], ["O", 0.0306, 0.4628, 0.5137], ["O", 0.7091, 0.4616, 0.8613], ["O", 0.0177, 0.6711, 0.8288], ["Lu", 0.4331, 0.2488, 0.5433], ["O", 0.4155, 0.8785, 0.4874], ["Lu", 0.5023, 0.764, 0.5285], ["Lu", 0.4372, 0.0606, 0.8245], ["O", 0.5731, 0.2258, 0.8885], ["Lu", 0.2276, 0.0474, 0.8919], ["Lu", 0.3028, 0.4195, 0.6376], ["O", 0.8637, 0.6765, 0.516], ["Lu", 0.9184, 0.3119, 0.808], ["O", 0.2222, 0.5793, 0.6643], ["O", 0.1292, 0.3335, 0.661], ["O", 0.7159, 0.1997, 0.6448], ["Lu", 0.3125, 0.0873, 0.7166], ["Lu", 0.2089, 0.5105, 0.5308], ["Lu", 0.3125, 0.5515, 0.8901], ["O", 0.1531, 0.0165, 0.9517], ["O", 0.8662, 0.6032, 0.6006], ["O", 0.2899, 0.3444, 0.5112], ["O", 0.4222, 0.1664, 0.6699], ["O", 0.8074, 0.6303, 0.8985], ["O", 0.2368, 0.8575, 0.8826], ["O", 0.7938, 0.1204, 0.5578], ["O", 0.1645, 0.6952, 0.7579], ["O", 0.9525, 0.3725, 0.8713], ["O", 0.3895, 0.574, 0.6126], ["Lu", 0.9682, 0.0301, 0.9331], ["Lu", 0.7734, 0.8061, 0.9179], ["O", 0.6045, 0.6551, 0.8363], ["O", 0.77, 0.7741, 0.6667], ["Lu", 0.0412, 0.7591, 0.5355], ["O", 0.9044, 1.0, 0.65], ["O", 0.8889, 0.93, 0.7712], ["O", 0.6595, 0.4247, 0.6124], ["O", 0.1315, 0.6502, 0.4869], ["O", 0.0148, 0.2088, 0.9405], ["O", 0.3772, 0.772, 0.6648], ["O", 0.6145, 0.8348, 0.7606], ["Lu", 0.0988, 0.295, 0.7282], ["O", 0.7024, 0.9149, 0.5983], ["O", 0.6516, 0.7051, 0.9559], ["O", 0.5453, 0.9463, 0.6674], ["O", 0.7879, 0.4799, 0.6968], ["O", 0.1929, 0.4397, 0.8538], ["Lu", 0.0894, 0.0651, 0.8015], ["O", 0.4056, 0.3287, 0.9731], ["O", 0.4147, 0.6906, 0.7486], ["O", 0.9313, 0.8256, 0.5849], ["O", 0.2742, 0.2479, 0.7443], ["O", 0.7717, 0.3572, 0.5253], ["O", 0.2518, 0.2364, 0.8883], ["O", 0.3063, 0.6491, 0.8329], ["O", 0.0669, 0.4553, 0.756], ["O", 0.6181, 0.1076, 0.9739], ["Lu", 0.8288, 0.4514, 0.9105], ["Lu", 0.2834, 0.7343, 0.5975], ["Lu", 0.8792, 0.4956, 0.5438], ["Lu", 0.9451, 0.7795, 0.6499], ["Lu", 0.7145, 0.0251, 0.653], ["O", 0.6688, 0.4608, 0.9464], ["O", 0.2888, 0.8968, 0.736], ["O", 0.5933, 0.2606, 0.7207], ["O", 0.3896, 0.871, 0.9678], ["Lu", 0.0641, 0.5321, 0.6283], ["O", 0.1424, 0.1194, 0.4893], ["Lu", 0.5581, 0.7929, 0.632], ["O", 0.4324, 0.873, 0.8281], ["O", 0.6401, 0.0288, 0.8253], ["Lu", 0.4658, 0.8642, 0.7233]]}, "definitions": "The barrier for holes is the channel's valence edge less the insulator's, and that for electrons is the insulator's conduction edge less the channel's. By our own rule, the glass's valence edge passes over one filled level for every 20 anions, which in oxides usually puts it 0.2 to 0.7 eV under the highest, and with nitrogen can put it further. Its conduction edge passes over up to as many empty levels that are spread over fewer than ten atoms.", "run_times": ["r²SCAN and HSE06 on the channel's crystal in our DFT code (8 atoms): 28 s on 16 vCPUs (AMD EPYC).", "melt, quench and vibrations of the glass with PET-MAD, 6 runs (100 atoms): 776 to 1,995 s each on 4 vCPUs (AMD EPYC, Intel Xeon).", "r²SCAN relaxation of the glass in our DFT code, 6 runs (100 atoms): 135 to 831 s each on 16 vCPUs (AMD EPYC).", "levels of the glass in our DFT code, once with HSE06 and twice with dielectric-dependent PBE0, 6 runs (100 atoms): 531 to 915 s each on 16 vCPUs (AMD EPYC, Intel Xeon).", "melt and quench of the insulator on the channel with PET-MAD, 10 runs (240 atoms): 660 to 1,593 s each on 16 vCPUs (AMD EPYC, Intel Xeon).", "r²SCAN relaxation of the stack in our DFT code, 10 runs (240 atoms): 294 to 681 s each on 16 vCPUs (AMD EPYC, Intel Xeon)."]}